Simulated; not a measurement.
{"material": "monolayer PdS₂ on Au(100)", "family": "contacts to monolayer semiconductors", "design": {"channel": "PdS2", "contact": "Au", "face": "(100)"}, "system": "monolayer PdS₂ on Au(100)", "channel": "PdS₂", "contact": "Au", "contact_structure": "fcc", "contact_face": "(100)", "method": "One unstrained sheet on a slab of the contact, relaxed in r²SCAN+rVV10 by our DFT code, with 0.1 eV of Gaussian smearing, from a structure that the learned potential PET-MAD had chosen and relaxed. The free sheet's HSE06 band edges, with spin–orbit shifts from r²SCAN in VASP, are placed by the electrostatic potential at the sheet's innermost atoms. The values are the cells' weighted mean.", "check_against_measurements": {"summary": "Against published spectra of 18 monolayers on clean conductors (such as those of Bruix et al.), hole barriers were 0.20 eV off (root mean square, and 0.64 at worst), and the change from one channel to another 0.13 eV off, while three monolayer transistors' electron barriers (Xing et al. and Liu et al.) were 0.16 to 0.63 eV under the calculated ones. The change from one contact to another is much less sure: in those spectra it was 0.23 eV off, no better than predicting no change (0.20), and in devices, mostly of thicker flakes that were calculated as one sheet, it was 0.34 eV off against 0.42, a gain that rests on one laboratory's series, with only 5 of 14 large calculated changes measured at half their size or more. One more measured contact gave no result, as its relaxation didn't settle. A later comparison, with one spectrum each of MoSSe, WSSe, PtTe₂, phosphorene, arsenene and PbI₂ (such as that of Sakano et al.), was worse: their hole barriers were 0.38 eV off (0.73 for phosphorene), and a change of channel 0.41 eV, against 0.73 for predicting none. Beyond those, only the dichalcogenides of Mo and W, PtSe₂, InSe and GaSe were compared. The other properties, the metallic compounds and most of the other contacts weren't.", "properties": {"electron barrier": {"bar": "missed, with an error of 0.23 eV in a change of contact in spectra, against 0.20 for predicting no change, though it met the bar in devices and, over all the spectra, for a change of channel", "least_change_taken_as_resolved": "0.45 eV"}, "hole barrier": {"bar": "missed, with an error of 0.23 eV in a change of contact in spectra, against 0.20 for predicting no change, though it met the bar in devices and, over all the spectra, for a change of channel", "least_change_taken_as_resolved": "0.45 eV"}}, "failed": {"a barrier's change between two contacts, against spectra": "an error in a change of 0.23 eV, against a bar of 0.40 and 0.20 for predicting no change, though it beat that against devices"}}, "limits": "This is an ideal, clean and static contact to an undoped sheet, unlike a metal that is evaporated straight onto one. The free sheet's edges are moved rigidly, which leaves out the contact's screening of the gap and the mixing of their states. Barriers read from transistors can be far lower. Only pure Fe, Co and Ni have spin, and no charge density wave is looked for, though a contact's free top layer can relax into one. The sheet can shift one thin slab's work function by up to about 0.3 eV.", "caution": "Some of these results are doubtful; see the notes after them.", "definitions": "The electron barrier is the sheet's conduction edge less the Fermi level, and the hole barrier the Fermi level less its valence edge. The spacing is between the two facing planes of atoms. The work of separation parts the two without letting either relax.", "free_sheet": {"structure": "pentagonal", "lattice_A": [5.407, 5.526], "ionisation_energy_eV": 6.224, "electron_affinity_eV": 3.987}, "values": {"electron_barrier_eV": 0.585, "hole_barrier_eV": 1.652, "work_function_of_slab_underside_eV": 5.168, "vacuum_level_change_on_adding_sheet_eV": -0.528, "rigid_work_of_separation_J_per_m2": 0.795, "spacing_between_outer_planes_A": 2.44}, "cells": [{"contact_thickness": "5 planes", "contact_strains": [0.0046, -0.017], "area_A2": 149.4, "weight": 0.5, "values": {"electron_barrier_eV": 0.572, "hole_barrier_eV": 1.665, "work_function_of_slab_underside_eV": 5.149, "vacuum_level_change_on_adding_sheet_eV": -0.517, "rigid_work_of_separation_J_per_m2": 0.802, "spacing_between_outer_planes_A": 2.431}, "largest_force_eV_per_A": 0.005, "structure_from_learned_potential": {"cell_A": [[-10.814, 5.526, 0.0], [-5.407, -11.052, 0.0], [0.0, 0.0, 26.335]], "symbols": ["S", "S", "Pd", "Pd", "S", "S", "S", "S", "Pd", "Pd", "S", "S", "S", "S", "Pd", "Pd", "S", "S", "S", "S", "Pd", "Pd", "S", "S", "S", "S", "Pd", "Pd", "S", "S", "Au", "Au", "Au", "Au", "Au", "Au", "Au", "Au", "Au", "Au", "Au", "Au", "Au", "Au", "Au", "Au", "Au", "Au", "Au", "Au", "Au", "Au", "Au", "Au", "Au", "Au", "Au", "Au", "Au", "Au", "Au", "Au", "Au", "Au", "Au", "Au", "Au", "Au", "Au", "Au", "Au", "Au", "Au", "Au", "Au", "Au", "Au", "Au", "Au", "Au", "Au", "Au", "Au", "Au", "Au", "Au", "Au", "Au", "Au", "Au", "Au", "Au", "Au", "Au", "Au", "Au", "Au", "Au", "Au", "Au", "Au", "Au", "Au", "Au", "Au", "Au", "Au", "Au", "Au", "Au", "Au", "Au", "Au", "Au", "Au", "Au", "Au", "Au", "Au", "Au"], "positions_A": [[-19.618, -6.41, 19.335], [-18.049, -3.678, 19.097], [-17.539, -5.845, 18.441], [-14.767, -3.05, 18.286], [-16.942, -2.441, 17.818], [-15.421, -5.216, 17.76], [-19.647, -0.914, 19.086], [-18.062, 1.84, 19.093], [-17.512, -0.28, 18.397], [-14.742, 2.486, 18.679], [-16.844, 3.136, 17.974], [-15.351, 0.403, 17.905], [-14.276, -6.442, 19.005], [-12.636, -3.682, 18.982], [-12.131, -5.845, 18.332], [-9.331, -3.086, 18.31], [-11.484, -2.491, 17.708], [-9.95, -5.294, 17.742], [-14.179, -0.944, 18.998], [-12.572, 1.799, 19.232], [-12.059, -0.319, 18.323], [-9.402, 2.458, 18.35], [-11.616, 3.007, 17.821], [-9.871, 0.276, 17.784], [-8.839, -0.947, 19.117], [-7.279, 1.883, 19.162], [-6.681, -0.269, 18.557], [-3.971, 2.444, 18.427], [-6.159, 3.022, 17.824], [-4.509, 0.26, 17.953], [-9.815, 2.765, 15.39], [-7.165, 3.682, 15.432], [-11.836, -0.795, 15.376], [-8.997, -0.047, 15.448], [-6.323, 0.838, 15.406], [-3.651, 1.86, 15.43], [-13.47, -4.657, 15.426], [-10.834, -3.639, 15.355], [-8.146, -2.781, 15.445], [-5.4, -1.911, 15.413], [-2.744, -0.873, 15.427], [-0.04, -0.041, 15.39], [-9.819, -6.451, 15.438], [-7.154, -5.466, 15.411], [-4.406, -4.666, 15.44], [-1.783, -3.584, 15.461], [-6.373, -8.304, 15.414], [-3.605, -7.491, 15.428], [-11.715, 3.684, 13.333], [-9.012, 4.605, 13.333], [-2.704, -5.526, 13.333], [-10.814, 0.921, 13.333], [-8.11, 1.842, 13.333], [-10.814, -8.289, 13.333], [-4.506, -9.21, 13.333], [-12.616, -2.763, 13.333], [-9.913, -1.842, 13.333], [-7.209, -0.921, 13.333], [-4.506, 0.0, 13.333], [-1.802, 0.921, 13.333], [-11.715, -5.526, 13.333], [-9.012, -4.605, 13.333], [-6.308, -3.684, 13.333], [-3.605, -2.763, 13.333], [-8.11, -7.368, 13.333], [-5.407, -6.447, 13.333], [-2.704, -0.921, 11.219], [-5.407, -11.052, 11.219], [-4.506, -4.605, 11.219], [-1.802, -3.684, 11.219], [-9.913, 2.763, 11.219], [-7.209, 3.684, 11.219], [-6.308, -8.289, 11.219], [-3.605, -7.368, 11.219], [-11.715, -0.921, 11.219], [-9.012, 0.0, 11.219], [-6.308, 0.921, 11.219], [-3.605, 1.842, 11.219], [-13.518, -4.605, 11.219], [-10.814, -3.684, 11.219], [-8.11, -2.763, 11.219], [-5.407, -1.842, 11.219], [-9.913, -6.447, 11.219], [-7.209, -5.526, 11.219], [-4.506, 0.0, 9.092], [-1.802, 0.921, 9.092], [-6.308, -3.684, 9.092], [-3.605, -2.763, 9.092], [-11.715, 3.684, 9.092], [-9.012, 4.605, 9.092], [-8.11, -7.368, 9.092], [-5.407, -6.447, 9.092], [-2.704, -5.526, 9.092], [-10.814, 0.921, 9.092], [-8.11, 1.842, 9.092], [-5.407, 2.763, 9.092], [-4.506, -9.21, 9.092], [-12.616, -2.763, 9.092], [-9.913, -1.842, 9.092], [-7.209, -0.921, 9.092], [-11.715, -5.526, 9.092], [-9.012, -4.605, 9.092], [-6.308, 0.921, 7.0], [-3.605, 1.842, 7.0], [-8.11, -2.763, 7.0], [-5.407, -1.842, 7.0], [-2.704, -0.921, 7.0], [-5.407, -11.052, 7.0], [-9.913, -6.447, 7.0], [-7.209, -5.526, 7.0], [-4.506, -4.605, 7.0], [-1.802, -3.684, 7.0], [-9.913, 2.763, 7.0], [-7.209, 3.684, 7.0], [-6.308, -8.289, 7.0], [-3.605, -7.368, 7.0], [-11.715, -0.921, 7.0], [-9.012, 0.0, 7.0], [-13.518, -4.605, 7.0], [-10.814, -3.684, 7.0]]}, "structure_after_dft": {"cell_A": [[-10.814, 5.526, 0.0], [-5.407, -11.052, 0.0], [0.0, 0.0, 26.335]], "symbols": ["S", "S", "Pd", "Pd", "S", "S", "S", "S", "Pd", "Pd", "S", "S", "S", "S", "Pd", "Pd", "S", "S", "S", "S", "Pd", "Pd", "S", "S", "S", "S", "Pd", "Pd", "S", "S", "Au", "Au", "Au", "Au", "Au", "Au", "Au", "Au", "Au", "Au", "Au", "Au", "Au", "Au", "Au", "Au", "Au", "Au", "Au", "Au", "Au", "Au", "Au", "Au", "Au", "Au", "Au", "Au", "Au", "Au", "Au", "Au", "Au", "Au", "Au", "Au", "Au", "Au", "Au", "Au", "Au", "Au", "Au", "Au", "Au", "Au", "Au", "Au", "Au", "Au", "Au", "Au", "Au", "Au", "Au", "Au", "Au", "Au", "Au", "Au", "Au", "Au", "Au", "Au", "Au", "Au", "Au", "Au", "Au", "Au", "Au", "Au", "Au", "Au", "Au", "Au", "Au", "Au", "Au", "Au", "Au", "Au", "Au", "Au", "Au", "Au", "Au", "Au", "Au", "Au"], "positions_A": [[-19.575, -6.426, 19.289], [-18.01, -3.672, 19.102], [-17.494, -5.825, 18.412], [-14.731, -3.043, 18.268], [-16.913, -2.448, 17.779], [-15.356, -5.222, 17.725], [-19.612, -0.922, 19.086], [-18.046, 1.833, 19.081], [-17.482, -0.278, 18.349], [-14.709, 2.487, 18.582], [-16.83, 3.112, 17.907], [-15.308, 0.377, 17.859], [-14.226, -6.444, 19.023], [-12.611, -3.695, 19.011], [-12.095, -5.833, 18.304], [-9.309, -3.068, 18.261], [-11.486, -2.497, 17.686], [-9.903, -5.289, 17.72], [-14.156, -0.946, 19.031], [-12.558, 1.794, 19.188], [-12.048, -0.306, 18.291], [-9.358, 2.465, 18.322], [-11.57, 3.029, 17.806], [-9.85, 0.284, 17.749], [-8.798, -0.944, 19.082], [-7.239, 1.864, 19.118], [-6.649, -0.272, 18.457], [-3.922, 2.459, 18.389], [-6.118, 3.032, 17.784], [-4.453, 0.265, 17.899], [-9.832, 2.757, 15.336], [-7.185, 3.683, 15.383], [-11.834, -0.803, 15.335], [-8.988, -0.074, 15.384], [-6.333, 0.854, 15.361], [-3.657, 1.843, 15.375], [-13.476, -4.647, 15.363], [-10.831, -3.635, 15.303], [-8.139, -2.798, 15.397], [-5.403, -1.888, 15.346], [-2.742, -0.89, 15.379], [-0.048, -0.03, 15.329], [-9.83, -6.46, 15.363], [-7.161, -5.463, 15.378], [-4.426, -4.64, 15.356], [-1.788, -3.597, 15.389], [-6.382, -8.29, 15.344], [-3.602, -7.477, 15.373], [-11.715, 3.684, 13.296], [-9.012, 4.605, 13.296], [-2.704, -5.526, 13.296], [-10.814, 0.921, 13.296], [-8.11, 1.842, 13.296], [-10.814, -8.289, 13.296], [-4.506, -9.21, 13.296], [-12.616, -2.763, 13.296], [-9.913, -1.842, 13.296], [-7.209, -0.921, 13.296], [-4.506, 0.0, 13.296], [-1.802, 0.921, 13.296], [-11.715, -5.526, 13.296], [-9.012, -4.605, 13.296], [-6.308, -3.684, 13.296], [-3.605, -2.763, 13.296], [-8.11, -7.368, 13.296], [-5.407, -6.447, 13.296], [-2.704, -0.921, 11.22], [-5.407, -11.052, 11.22], [-4.506, -4.605, 11.22], [-1.802, -3.684, 11.22], [-9.913, 2.763, 11.22], [-7.209, 3.684, 11.22], [-6.308, -8.289, 11.22], [-3.605, -7.368, 11.22], [-11.715, -0.921, 11.22], [-9.012, 0.0, 11.22], [-6.308, 0.921, 11.22], [-3.605, 1.842, 11.22], [-13.518, -4.605, 11.22], [-10.814, -3.684, 11.22], [-8.11, -2.763, 11.22], [-5.407, -1.842, 11.22], [-9.913, -6.447, 11.22], [-7.209, -5.526, 11.22], [-4.506, 0.0, 9.147], [-1.802, 0.921, 9.147], [-6.308, -3.684, 9.147], [-3.605, -2.763, 9.147], [-11.715, 3.684, 9.147], [-9.012, 4.605, 9.147], [-8.11, -7.368, 9.147], [-5.407, -6.447, 9.147], [-2.704, -5.526, 9.147], [-10.814, 0.921, 9.147], [-8.11, 1.842, 9.147], [-5.407, 2.763, 9.147], [-4.506, -9.21, 9.147], [-12.616, -2.763, 9.147], [-9.913, -1.842, 9.147], [-7.209, -0.921, 9.147], [-11.715, -5.526, 9.147], [-9.012, -4.605, 9.147], [-6.308, 0.921, 7.095], [-3.605, 1.842, 7.095], [-8.11, -2.763, 7.095], [-5.407, -1.842, 7.095], [-2.704, -0.921, 7.095], [-5.407, -11.052, 7.095], [-9.913, -6.447, 7.095], [-7.209, -5.526, 7.095], [-4.506, -4.605, 7.095], [-1.802, -3.684, 7.095], [-9.913, 2.763, 7.095], [-7.209, 3.684, 7.095], [-6.308, -8.289, 7.095], [-3.605, -7.368, 7.095], [-11.715, -0.921, 7.095], [-9.012, 0.0, 7.095], [-13.518, -4.605, 7.095], [-10.814, -3.684, 7.095]]}}, {"contact_thickness": "6 planes", "contact_strains": [0.0046, -0.017], "area_A2": 149.4, "weight": 0.5, "values": {"electron_barrier_eV": 0.597, "hole_barrier_eV": 1.64, "work_function_of_slab_underside_eV": 5.188, "vacuum_level_change_on_adding_sheet_eV": -0.539, "rigid_work_of_separation_J_per_m2": 0.788, "spacing_between_outer_planes_A": 2.449}, "largest_force_eV_per_A": 0.019, "structure_from_learned_potential": {"cell_A": [[-10.814, 5.526, 0.0], [-5.407, -11.052, 0.0], [0.0, 0.0, 28.451]], "symbols": ["S", "S", "Pd", "Pd", "S", "S", "S", "S", "Pd", "Pd", "S", "S", "S", "S", "Pd", "Pd", "S", "S", "S", "S", "Pd", "Pd", "S", "S", "S", "S", "Pd", "Pd", "S", "S", "Au", "Au", "Au", "Au", "Au", "Au", "Au", "Au", "Au", "Au", "Au", "Au", "Au", "Au", "Au", "Au", "Au", "Au", "Au", "Au", "Au", "Au", "Au", "Au", "Au", "Au", "Au", "Au", "Au", "Au", "Au", "Au", "Au", "Au", "Au", "Au", "Au", "Au", "Au", "Au", "Au", "Au", "Au", "Au", "Au", "Au", "Au", "Au", "Au", "Au", "Au", "Au", "Au", "Au", "Au", "Au", "Au", "Au", "Au", "Au", "Au", "Au", "Au", "Au", "Au", "Au", "Au", "Au", "Au", "Au", "Au", "Au", "Au", "Au", "Au", "Au", "Au", "Au", "Au", "Au", "Au", "Au", "Au", "Au", "Au", "Au", "Au", "Au", "Au", "Au", "Au", "Au", "Au", "Au", "Au", "Au", "Au", "Au", "Au", "Au", "Au", "Au", "Au", "Au", "Au", "Au", "Au", "Au"], "positions_A": [[-19.622, -6.41, 21.451], [-18.055, -3.682, 21.209], [-17.545, -5.848, 20.553], [-14.771, -3.051, 20.411], [-16.945, -2.442, 19.936], [-15.423, -5.218, 19.88], [-19.65, -0.918, 21.205], [-18.069, 1.838, 21.212], [-17.517, -0.282, 20.514], [-14.748, 2.485, 20.798], [-16.852, 3.134, 20.092], [-15.356, 0.403, 20.023], [-14.283, -6.445, 21.128], [-12.641, -3.684, 21.112], [-12.136, -5.847, 20.461], [-9.339, -3.089, 20.431], [-11.493, -2.493, 19.834], [-9.957, -5.296, 19.866], [-14.186, -0.944, 21.12], [-12.578, 1.799, 21.351], [-12.066, -0.321, 20.447], [-9.408, 2.455, 20.47], [-11.621, 3.003, 19.937], [-9.878, 0.273, 19.904], [-8.845, -0.95, 21.238], [-7.286, 1.88, 21.282], [-6.688, -0.271, 20.676], [-3.977, 2.443, 20.545], [-6.166, 3.023, 19.948], [-4.517, 0.258, 20.07], [-9.814, 2.765, 17.509], [-7.162, 3.679, 17.549], [-11.836, -0.796, 17.495], [-9.0, -0.045, 17.567], [-6.324, 0.836, 17.524], [-3.654, 1.863, 17.546], [-13.472, -4.66, 17.545], [-10.836, -3.635, 17.476], [-8.148, -2.779, 17.564], [-5.4, -1.913, 17.53], [-2.746, -0.87, 17.546], [-0.041, -0.042, 17.508], [-9.821, -6.445, 17.556], [-7.154, -5.465, 17.528], [-4.404, -4.669, 17.559], [-1.784, -3.583, 17.579], [-6.375, -8.303, 17.533], [-3.606, -7.493, 17.547], [-11.715, 3.684, 15.452], [-9.012, 4.605, 15.452], [-2.704, -5.526, 15.452], [-10.814, 0.921, 15.452], [-8.11, 1.842, 15.452], [-10.814, -8.289, 15.452], [-4.506, -9.21, 15.452], [-12.616, -2.763, 15.452], [-9.913, -1.842, 15.452], [-7.209, -0.921, 15.452], [-4.506, 0.0, 15.452], [-1.802, 0.921, 15.452], [-11.715, -5.526, 15.452], [-9.012, -4.605, 15.452], [-6.308, -3.684, 15.452], [-3.605, -2.763, 15.452], [-8.11, -7.368, 15.452], [-5.407, -6.447, 15.452], [-2.704, -0.921, 13.336], [-5.407, -11.052, 13.336], [-4.506, -4.605, 13.336], [-1.802, -3.684, 13.336], [-9.913, 2.763, 13.336], [-7.209, 3.684, 13.336], [-6.308, -8.289, 13.336], [-3.605, -7.368, 13.336], [-11.715, -0.921, 13.336], [-9.012, 0.0, 13.336], [-6.308, 0.921, 13.336], [-3.605, 1.842, 13.336], [-13.518, -4.605, 13.336], [-10.814, -3.684, 13.336], [-8.11, -2.763, 13.336], [-5.407, -1.842, 13.336], [-9.913, -6.447, 13.336], [-7.209, -5.526, 13.336], [-4.506, 0.0, 11.216], [-1.802, 0.921, 11.216], [-6.308, -3.684, 11.216], [-3.605, -2.763, 11.216], [-11.715, 3.684, 11.216], [-9.012, 4.605, 11.216], [-8.11, -7.368, 11.216], [-5.407, -6.447, 11.216], [-2.704, -5.526, 11.216], [-10.814, 0.921, 11.216], [-8.11, 1.842, 11.216], [-5.407, 2.763, 11.216], [-4.506, -9.21, 11.216], [-12.616, -2.763, 11.216], [-9.913, -1.842, 11.216], [-7.209, -0.921, 11.216], [-11.715, -5.526, 11.216], [-9.012, -4.605, 11.216], [-6.308, 0.921, 9.092], [-3.605, 1.842, 9.092], [-8.11, -2.763, 9.092], [-5.407, -1.842, 9.092], [-2.704, -0.921, 9.092], [-5.407, -11.052, 9.092], [-9.913, -6.447, 9.092], [-7.209, -5.526, 9.092], [-4.506, -4.605, 9.092], [-1.802, -3.684, 9.092], [-9.913, 2.763, 9.092], [-7.209, 3.684, 9.092], [-6.308, -8.289, 9.092], [-3.605, -7.368, 9.092], [-11.715, -0.921, 9.092], [-9.012, 0.0, 9.092], [-13.518, -4.605, 9.092], [-10.814, -3.684, 9.092], [-8.11, 1.842, 7.0], [-10.814, -8.289, 7.0], [-9.913, -1.842, 7.0], [-7.209, -0.921, 7.0], [-4.506, 0.0, 7.0], [-1.802, 0.921, 7.0], [-11.715, -5.526, 7.0], [-9.012, -4.605, 7.0], [-6.308, -3.684, 7.0], [-3.605, -2.763, 7.0], [-0.901, -1.842, 7.0], [-14.419, -6.447, 7.0], [-8.11, -7.368, 7.0], [-5.407, -6.447, 7.0], [-2.704, -5.526, 7.0], [-10.814, 0.921, 7.0], [-4.506, -9.21, 7.0], [-12.616, -2.763, 7.0]]}, "structure_after_dft": {"cell_A": [[-10.814, 5.526, 0.0], [-5.407, -11.052, 0.0], [0.0, 0.0, 28.451]], "symbols": ["S", "S", "Pd", "Pd", "S", "S", "S", "S", "Pd", "Pd", "S", "S", "S", "S", "Pd", "Pd", "S", "S", "S", "S", "Pd", "Pd", "S", "S", "S", "S", "Pd", "Pd", "S", "S", "Au", "Au", "Au", "Au", "Au", "Au", "Au", "Au", "Au", "Au", "Au", "Au", "Au", "Au", "Au", "Au", "Au", "Au", "Au", "Au", "Au", "Au", "Au", "Au", "Au", "Au", "Au", "Au", "Au", "Au", "Au", "Au", "Au", "Au", "Au", "Au", "Au", "Au", "Au", "Au", "Au", "Au", "Au", "Au", "Au", "Au", "Au", "Au", "Au", "Au", "Au", "Au", "Au", "Au", "Au", "Au", "Au", "Au", "Au", "Au", "Au", "Au", "Au", "Au", "Au", "Au", "Au", "Au", "Au", "Au", "Au", "Au", "Au", "Au", "Au", "Au", "Au", "Au", "Au", "Au", "Au", "Au", "Au", "Au", "Au", "Au", "Au", "Au", "Au", "Au", "Au", "Au", "Au", "Au", "Au", "Au", "Au", "Au", "Au", "Au", "Au", "Au", "Au", "Au", "Au", "Au", "Au", "Au"], "positions_A": [[-19.596, -6.433, 21.411], [-18.026, -3.671, 21.217], [-17.514, -5.831, 20.537], [-14.751, -3.05, 20.374], [-16.932, -2.456, 19.882], [-15.386, -5.228, 19.842], [-19.626, -0.925, 21.189], [-18.065, 1.831, 21.174], [-17.496, -0.281, 20.45], [-14.731, 2.481, 20.702], [-16.844, 3.111, 20.015], [-15.323, 0.374, 19.96], [-14.241, -6.445, 21.126], [-12.628, -3.698, 21.11], [-12.109, -5.838, 20.41], [-9.328, -3.071, 20.364], [-11.503, -2.5, 19.786], [-9.922, -5.294, 19.823], [-14.176, -0.951, 21.13], [-12.578, 1.788, 21.305], [-12.063, -0.312, 20.402], [-9.378, 2.462, 20.44], [-11.592, 3.024, 19.924], [-9.868, 0.28, 19.865], [-8.817, -0.95, 21.196], [-7.259, 1.861, 21.233], [-6.666, -0.277, 20.578], [-3.94, 2.454, 20.507], [-6.135, 3.024, 19.897], [-4.474, 0.259, 20.025], [-9.832, 2.754, 17.432], [-7.185, 3.681, 17.471], [-11.838, -0.797, 17.43], [-8.998, -0.07, 17.479], [-6.34, 0.854, 17.452], [-3.658, 1.84, 17.468], [-13.475, -4.647, 17.452], [-10.83, -3.63, 17.394], [-8.136, -2.795, 17.486], [-5.403, -1.885, 17.438], [-2.739, -0.885, 17.469], [-0.039, -0.031, 17.424], [-9.829, -6.461, 17.456], [-7.161, -5.463, 17.469], [-4.424, -4.64, 17.448], [-1.784, -3.591, 17.486], [-6.38, -8.291, 17.439], [-3.605, -7.478, 17.465], [-11.715, 3.684, 15.389], [-9.012, 4.605, 15.389], [-2.704, -5.526, 15.389], [-10.814, 0.921, 15.389], [-8.11, 1.842, 15.389], [-10.814, -8.289, 15.389], [-4.506, -9.21, 15.389], [-12.616, -2.763, 15.389], [-9.913, -1.842, 15.389], [-7.209, -0.921, 15.389], [-4.506, 0.0, 15.389], [-1.802, 0.921, 15.389], [-11.715, -5.526, 15.389], [-9.012, -4.605, 15.389], [-6.308, -3.684, 15.389], [-3.605, -2.763, 15.389], [-8.11, -7.368, 15.389], [-5.407, -6.447, 15.389], [-2.704, -0.921, 13.316], [-5.407, -11.052, 13.316], [-4.506, -4.605, 13.316], [-1.802, -3.684, 13.316], [-9.913, 2.763, 13.316], [-7.209, 3.684, 13.316], [-6.308, -8.289, 13.316], [-3.605, -7.368, 13.316], [-11.715, -0.921, 13.316], [-9.012, 0.0, 13.316], [-6.308, 0.921, 13.316], [-3.605, 1.842, 13.316], [-13.518, -4.605, 13.316], [-10.814, -3.684, 13.316], [-8.11, -2.763, 13.316], [-5.407, -1.842, 13.316], [-9.913, -6.447, 13.316], [-7.209, -5.526, 13.316], [-4.506, 0.0, 11.243], [-1.802, 0.921, 11.243], [-6.308, -3.684, 11.243], [-3.605, -2.763, 11.243], [-11.715, 3.684, 11.243], [-9.012, 4.605, 11.243], [-8.11, -7.368, 11.243], [-5.407, -6.447, 11.243], [-2.704, -5.526, 11.243], [-10.814, 0.921, 11.243], [-8.11, 1.842, 11.243], [-5.407, 2.763, 11.243], [-4.506, -9.21, 11.243], [-12.616, -2.763, 11.243], [-9.913, -1.842, 11.243], [-7.209, -0.921, 11.243], [-11.715, -5.526, 11.243], [-9.012, -4.605, 11.243], [-6.308, 0.921, 9.172], [-3.605, 1.842, 9.172], [-8.11, -2.763, 9.172], [-5.407, -1.842, 9.172], [-2.704, -0.921, 9.172], [-5.407, -11.052, 9.172], [-9.913, -6.447, 9.172], [-7.209, -5.526, 9.172], [-4.506, -4.605, 9.172], [-1.802, -3.684, 9.172], [-9.913, 2.763, 9.172], [-7.209, 3.684, 9.172], [-6.308, -8.289, 9.172], [-3.605, -7.368, 9.172], [-11.715, -0.921, 9.172], [-9.012, 0.0, 9.172], [-13.518, -4.605, 9.172], [-10.814, -3.684, 9.172], [-8.11, 1.842, 7.122], [-10.814, -8.289, 7.122], [-9.913, -1.842, 7.122], [-7.209, -0.921, 7.122], [-4.506, 0.0, 7.122], [-1.802, 0.921, 7.122], [-11.715, -5.526, 7.122], [-9.012, -4.605, 7.122], [-6.308, -3.684, 7.122], [-3.605, -2.763, 7.122], [-0.901, -1.842, 7.122], [-14.419, -6.447, 7.122], [-8.11, -7.368, 7.122], [-5.407, -6.447, 7.122], [-2.704, -5.526, 7.122], [-10.814, 0.921, 7.122], [-4.506, -9.21, 7.122], [-12.616, -2.763, 7.122]]}}], "notes_on_the_results": {"notes": ["some of the sheet's atoms lie about a bond's length from the contact's, so mixed states may lie in its gap"]}, "run_times": ["starting structure from the learned potential PET-MAD, 2 runs (120 to 138 atoms): 91 to 109 s each on 16 vCPUs (AMD EPYC).", "r²SCAN+rVV10 relaxation in our DFT code, 2 runs (120 to 138 atoms): 528 to 1,099 s each on 60 vCPUs (AMD EPYC, Intel Xeon).", "r²SCAN+rVV10 single point in our DFT code, 2 runs (120 to 138 atoms): 214 to 609 s each on 60 vCPUs (AMD EPYC, Intel Xeon).", "r²SCAN+rVV10 single points on the whole and its two parts in our DFT code, 2 runs (120 to 138 atoms): 231 to 253 s each on 60 vCPUs (AMD EPYC)."]}